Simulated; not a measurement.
{"subject": "InGaZnO₄ with Zr on 4% of the Zn sites (4.9×10²⁰ cm⁻³)", "series": ["Dopants on 4% of the Zn sites of InGaZnO₄ (4.9×10²⁰ cm⁻³)", "Zr on Zn in InGaZnO₄"], "host": {"name": "InGaZnO₄", "space_group": "R3m", "conventional_vectors_ang": {"a": [-1.655, 2.867, 0.0], "b": [3.311, 0.0, 0.0], "c": [0.0, 0.0, -25.765]}, "about": "Its lattice was relaxed beforehand in our DFT code, with r²SCAN. It's a crystal with its Ga and Zn in separate layers. Real IGZO has those mixed, and in transistors is mostly amorphous.", "conduction_edge_at": "Γ", "valence_edge_at": "0.33 of the way from Γ to Z"}, "cell": {"about": "One neutral dopant in a periodic cell with the undoped lattice, so the dopants form an ordered array, all of them substitutional, with no pairs, clusters or compensating defects. It doesn't show whether so much can be dissolved, or how much of it would be active in a real sample. In particular, one neutral dopant can't form a negative DX centre by taking another's electron.", "formula": "Zn24In25Ga25O100Zr", "nearest_dopants_apart_ang": 12.8, "vectors_ang": [[0.0, -9.557, -8.588], [8.277, -4.779, 8.588], [-8.277, -4.779, 8.588]]}, "structure": {"method": "r²SCAN in VASP 6.6.1 (our patched build), on a k-mesh of 3×3×3, through Γ, with our own optimiser. PBEsol first relaxed 6 starts with no symmetry in a cell of 63 atoms: the dopant on its site, with its neighbours moved out or in, with a bond broken in either of two ways, and shaken. r²SCAN then relaxed the lowest few there, each with the symmetry that it nearly had, and the best once more with no symmetry and a bond stretched. That search was repeated in a cell of 28 atoms, where free electrons cost more, and its best form, if new, was tried too. The lowest, and up to five others that might be lower at this concentration, were then relaxed in this cell. A form with less symmetry is taken only if it's lower by about 0.03 eV. In r²SCAN, a dopant whose valence differs from the replaced atom's began with a moment, and unless one is given lost it, or was lower without it. A hybrid's own relaxation, which wasn't run, might trap a carrier that this leaves free.", "known_error": "The search can miss a lower form for a dopant with two or more spare electrons. ", "site": "Zn site, beside 4 O", "point_group": "3m", "keeps_the_site's_symmetry": true, "dopant's_move_ang": 0.03, "bonds_ang": ["O 1.991", "O 1.991", "O 1.991", "O 1.993"], "the_replaced_atom's_bonds_ang": ["O 1.969", "O 1.993", "O 1.993", "O 1.993"], "atoms_near_the_dopant_ang": ["Zr 0.000 0.000 0.000", "O 0.000 1.934 0.474", "O -1.675 -0.967 0.474", "O 1.675 -0.967 0.474", "O 0.000 0.000 -1.993", "O 0.000 0.000 2.336", "Ga 0.000 1.947 2.606", "Ga -1.686 -0.973 2.606", "Ga 1.686 -0.973 2.606", "Zn 1.719 2.944 -0.061", "Zn -1.719 2.944 -0.061", "Zn 3.409 0.016 -0.061", "Zn -3.409 0.016 -0.061", "Zn -1.690 -2.960 -0.061", "Zn 1.690 -2.960 -0.061", "In 0.000 1.954 -3.144", "In -1.692 -0.977 -3.144", "In 1.692 -0.977 -3.144", "O 0.000 -3.803 0.526", "O -3.294 1.902 0.526", "O 3.294 1.902 0.526", "O 3.296 -0.007 -2.015", "O -3.296 -0.007 -2.015", "O -1.654 -2.851 -2.015", "O 1.655 -2.851 -2.015", "O 1.642 2.858 -2.015", "O -1.642 2.858 -2.015", "O -1.664 -2.847 2.452", "O 1.664 -2.847 2.452", "O -1.633 2.864 2.452", "O 1.634 2.864 2.452", "O -3.297 -0.017 2.452", "O 3.297 -0.017 2.452"]}, "lattice_strain": {"method": "r²SCAN in VASP 6.6.1 (our patched build): the doped cell's stress, less the undoped cell's and corrected for the plane waves' cutoff and the forces left on its atoms, over the host's stiffness. This is the strain that would free the cell, to first order, averaged over the dopant's orientations. It includes the free carriers' own effect. The bands below are at the undoped lattice, and the gap's further change is the undoped host's under this strain, in r²SCAN.", "known_error": "Against measured lattices, for 17 dopants in Si, Ge, diamond, GaAs, GaSb and two oxides, the median error in the strain over the dopants' density was 0.25 Å³, or 9%, with every sign right, which passed our check. In those oxides, Nb's in SrTiO₃ was 1% too large, and Sn's in In₂O₃ 37% too small. It has no layered host.", "mean_linear_strain_percent": 0.263, "by_axis_percent": {"across c": 0.192, "along c": 0.406}, "linear_strain_over_the_dopants'_density_ang3": 5.37, "gap's_further_change_eV": -0.034}, "bands": {"method": "Each method is a self-consistent run in VASP 6.6.1 (our patched build) on the structure above, with a Gaussian smearing of 0.08 eV and no spin–orbit coupling. Our own script unfolds its orbitals by projecting them on the host's Bloch states. A doped cell's band edge is where most of the weight of the host's edge state has gone, so the dopant's own states may lie in the gap beyond it. Where the dopant splits degenerate states, an edge or valley is the mean of those that fold onto one k-point of the cell. Changes are from the same cell with no dopant, and an edge's own shift is against the mean potential at the cores of the host's atoms beyond the dopant's neighbours. A share on an atom is that of the weight within all the atoms' spheres. Carriers count as free where over half of their orbital (or 35%, if that gives a whole number of them) lies on the host's few states nearest the edge, or nearly all on its nearest dozen, and the edge itself holds some. Two filled orbitals that share one such state evenly count as one. The plane waves reach 430 eV, with the PAW files Ga_d_GW, In_d_GW, O_GW, Zn_GW and Zr_sv. The undoped host's Fermi surface for that many carriers comes from fine k-meshes of its primitive cell, in the same method, at 0 K, and gives the rigid bands' values. The unfolded band's shift and slope at one pair of k-points then give the values with the dopant, and those with the same carriers in a uniform background in its place. Those points lie away from the array's Bragg planes, on HSE06's surface for the nearest of 0.5, 1, 2 or 3 carriers in the cell. An ordered array also slows an orbital just by mixing in the host's states that it folds nearby, as a random alloy wouldn't. So the slope is divided by that which the same mixture of up to 14 of the nearest would have in the rigid bands. The Fermi level and the edges keep the array's repulsion between those states, except among nearly level ones, whose mean is taken. The optical mass is ne²/ε₀ωp², with ωp unscreened, so a measured plasma edge lies lower by about √ε∞. It has no enhancement by phonons. None of these functionals has the carriers' dynamical screening, which narrows a real doped crystal's gap, and only the hybrid has part of their exchange. The absorption edge is the lowest vertical transition that the carriers don't block, whether or not it's allowed, with no excitons or band tails. The band that holds no carriers is taken to shift as its edge does. The array folds host states near the conduction edge onto each other, and the dopant's self-consistent potential mixes them. The scattering potential is the root-mean-square matrix element between those that first become nearly level, about 0.80 eV from the edge and 0.50 Å⁻¹ apart, times the cell's volume. Where a second band is nearly level at the same wavevector, the mean includes the element with it too, which may be zero by symmetry. In the Born approximation the rate of scattering between them goes as its square. It isn't a mobility, and says nothing of scattering between other states. It's left out where the dopant mixes them strongly with further levels. Levels are from the doped cell's valence edge, and their ranges are over the k-points that were run. The dopant's own are the states with over a quarter of their weight on it, within the energies that were looked at.", "known_error": "The masses missed our check against measured plasma energies: for 10 pairs of host and dopant, HSE06's median error was 32%, and the meta-GGAs' 19 to 34%. In HSE06, Mo in In₂O₃ got no mass, and counts as a miss. P in Ge was within 1%, Sn in In₂O₃ about 10% too light, C in GaAs 45% too heavy, and Nb in SrTiO₃ 65% too light. Two labs' masses for Al in ZnO themselves differ by a factor of 1.8. The rise of the absorption edge, or of the Fermi level over the valence edge, missed our check: for 10 donors in oxides and GaN, HSE06's was always above the measured one, by a median of 0.24 eV, or 82%, and the meta-GGAs' by 0.23 to 0.29 eV. It had the right order in 39 of the 41 pairs of one lab's samples that differ by over 0.05 eV. The gap's narrowing by carriers missed our check: for Si in β-Ga₂O₃ and Zn in GaAs, HSE06 gave only about 12% of that inferred from measurements, and the meta-GGAs about 5%. In our tests on F in ZnO and Al in Si, a cutoff of 620 eV with finer grids moved the meta-GGAs' change of gap, Fermi level and mass by at most 1%. For Al in 54 atoms of Si, a finer k-mesh moved HSE06's by 3%, 1% and under 1%. The array's shape matters. For 147 dopants in two shapes of cell, scaled to one concentration, r²SCAN's change of gap differed by a median of 0.012 eV (28% of it), and for one in ten by over 0.04 eV, or more than its own size. Between two shapes of cell, for 120 donors and acceptors in r²SCAN, the dopant's effect on the Fermi level differed by a median of 0.006 eV (2% of its depth), and for one in ten by over 0.04 eV (9%). Its effect on the mass differed by under 4% of the mass for nine in ten.", "r²SCAN, a meta-GGA": {"k_mesh": "3×3×3, through Γ", "spin": "It was run without spin.", "outcome": "Each dopant gives 2 free electrons to the host's conduction band, or 9.8×10²⁰ cm⁻³.", "undoped_gap_eV": 1.749, "gap_change_eV": 0.004, "conduction_edge": {"shift_eV": -0.025, "weight_kept_percent": 99, "on_the_dopant_percent": 0.3}, "valence_edge": {"shift_eV": -0.029, "weight_kept_percent": 84, "on_the_dopant_percent": 0.1}, "free_electrons": {"with_the_dopant": {"fermi_level_above_the_conduction_edge_eV": 1.117, "fermi_level_above_the_valence_edge_eV": 2.87, "absorption_edge's_rise_eV": 1.124, "optical_mass_in_electron_masses": 0.415, "unscreened_plasma_energy_eV": 1.81}, "undoped_in_a_uniform_background": {"gap_change_eV": -0.002, "fermi_level_above_the_conduction_edge_eV": 1.14, "absorption_edge's_rise_eV": 1.141, "optical_mass_in_electron_masses": 0.412, "unscreened_plasma_energy_eV": 1.81}, "undoped_with_rigid_bands": {"fermi_level_above_the_conduction_edge_eV": 1.135, "absorption_edge's_rise_eV": 1.137, "optical_mass_in_electron_masses": 0.414, "optical_mass_by_axis": {"across c": 0.411, "along c": 0.422}, "unscreened_plasma_energy_eV": 1.81, "states_at_the_fermi_level_per_eV_cm3": 1.7e+21}}, "band_at_the_fermi_surface": {"slope_over_the_undoped_band's": 1.0, "with_only_the_seven_nearest_put_down_to_the_array": 1.0, "with_the_array's_own_slowing": 0.99, "weight_kept_percent": 98, "on_the_dopant_percent": 0.2, "on_the_replaced_atom_when_undoped_percent": 0.3}, "scattering_potential_for_electrons_eV_ang3": 52.0, "dopant's_own_levels": [{"shell": "d", "lies": "in the conduction band", "mean_eV": 4.59, "range_eV": [4.53, 4.65], "filled_percent": 0, "on_the_dopant_percent": 61}], "energies_looked_at_eV": [-1.2, 5.3]}, "TASK, a meta-GGA made for band gaps": {"k_mesh": "3×3×3, through Γ", "spin": "It was run without spin.", "outcome": "Each dopant gives 2 free electrons to the host's conduction band, or 9.8×10²⁰ cm⁻³.", "undoped_gap_eV": 2.669, "gap_change_eV": -0.023, "conduction_edge": {"shift_eV": -0.061, "weight_kept_percent": 99, "on_the_dopant_percent": 0.2}, "valence_edge": {"shift_eV": -0.038, "weight_kept_percent": 84, "on_the_dopant_percent": 0.1}, "free_electrons": {"with_the_dopant": {"fermi_level_above_the_conduction_edge_eV": 1.039, "fermi_level_above_the_valence_edge_eV": 3.685, "absorption_edge's_rise_eV": 1.018, "optical_mass_in_electron_masses": 0.42, "unscreened_plasma_energy_eV": 1.8}, "undoped_in_a_uniform_background": {"gap_change_eV": -0.027, "fermi_level_above_the_conduction_edge_eV": 1.061, "absorption_edge's_rise_eV": 1.037, "optical_mass_in_electron_masses": 0.416, "unscreened_plasma_energy_eV": 1.8}, "undoped_with_rigid_bands": {"fermi_level_above_the_conduction_edge_eV": 1.051, "absorption_edge's_rise_eV": 1.053, "optical_mass_in_electron_masses": 0.423, "optical_mass_by_axis": {"across c": 0.415, "along c": 0.441}, "unscreened_plasma_energy_eV": 1.79, "states_at_the_fermi_level_per_eV_cm3": 1.7e+21}}, "band_at_the_fermi_surface": {"slope_over_the_undoped_band's": 1.01, "with_only_the_seven_nearest_put_down_to_the_array": 1.01, "with_the_array's_own_slowing": 0.99, "weight_kept_percent": 97, "on_the_dopant_percent": 0.2, "on_the_replaced_atom_when_undoped_percent": 0.3}, "scattering_potential_for_electrons_eV_ang3": 65.0, "dopant's_own_levels": [{"shell": "d", "lies": "in the conduction band", "mean_eV": 5.11, "range_eV": [5.07, 5.17], "filled_percent": 0, "on_the_dopant_percent": 54}], "energies_looked_at_eV": [-1.2, 6.1]}, "LAK, a meta-GGA made for gaps and bonding": {"k_mesh": "3×3×3, through Γ", "spin": "It was run without spin.", "outcome": "Each dopant gives 2 free electrons to the host's conduction band, or 9.8×10²⁰ cm⁻³.", "undoped_gap_eV": 1.98, "gap_change_eV": 0.013, "conduction_edge": {"shift_eV": -0.016, "weight_kept_percent": 99, "on_the_dopant_percent": 0.3}, "valence_edge": {"shift_eV": -0.029, "weight_kept_percent": 84, "on_the_dopant_percent": 0.1}, "free_electrons": {"with_the_dopant": {"fermi_level_above_the_conduction_edge_eV": 1.087, "fermi_level_above_the_valence_edge_eV": 3.08, "absorption_edge's_rise_eV": 1.102, "optical_mass_in_electron_masses": 0.417, "unscreened_plasma_energy_eV": 1.8}, "undoped_in_a_uniform_background": {"gap_change_eV": 0.012, "fermi_level_above_the_conduction_edge_eV": 1.109, "absorption_edge's_rise_eV": 1.122, "optical_mass_in_electron_masses": 0.414, "unscreened_plasma_energy_eV": 1.81}, "undoped_with_rigid_bands": {"fermi_level_above_the_conduction_edge_eV": 1.107, "absorption_edge's_rise_eV": 1.108, "optical_mass_in_electron_masses": 0.416, "optical_mass_by_axis": {"across c": 0.411, "along c": 0.424}, "unscreened_plasma_energy_eV": 1.8, "states_at_the_fermi_level_per_eV_cm3": 1.7e+21}}, "band_at_the_fermi_surface": {"slope_over_the_undoped_band's": 1.0, "with_only_the_seven_nearest_put_down_to_the_array": 0.99, "with_the_array's_own_slowing": 0.98, "weight_kept_percent": 98, "on_the_dopant_percent": 0.2, "on_the_replaced_atom_when_undoped_percent": 0.3}, "scattering_potential_for_electrons_eV_ang3": 56.0, "dopant's_own_levels": [{"shell": "d", "lies": "in the conduction band", "mean_eV": 4.69, "range_eV": [4.58, 4.76], "filled_percent": 0, "on_the_dopant_percent": 57}], "energies_looked_at_eV": [-1.2, 5.5]}, "no_result": {"HSE06": "It wasn't run in this cell."}, "agreement": "The methods agree on the number of free carriers. At the undoped lattice the gap changes by no more than 0.01 eV in r²SCAN, and narrows in TASK, and widens in LAK. Against the rigid bands', the optical mass changes by no more than 8% in r²SCAN, TASK and LAK."}, "run_times": ["PBEsol relaxation of a doped cell in VASP, 12 runs (28 to 63 atoms): 96 to 973 s each on 8 vCPUs (AMD EPYC).", "r²SCAN relaxation of a doped cell in VASP, 9 runs (63 to 175 atoms): 674 to 7,898 s each on 32 vCPUs (AMD EPYC, Intel Xeon).", "r²SCAN relaxation of a doped cell in VASP, 3 runs (28 atoms): 713 to 1,818 s each on 16 vCPUs (Intel Xeon).", "r²SCAN bands of the doped cell in VASP (175 atoms): 4,630 s on 32 vCPUs (AMD EPYC).", "r²SCAN bands of the undoped cell in VASP (175 atoms): 3,316 s on 32 vCPUs (Intel Xeon).", "r²SCAN bands of the undoped cell with carriers in a uniform background in VASP (175 atoms): 5,846 s on 32 vCPUs (AMD EPYC).", "TASK bands of the doped cell in VASP (175 atoms): 9,506 s on 32 vCPUs (AMD EPYC).", "TASK bands of the undoped cell in VASP (175 atoms): 14,396 s on 32 vCPUs (AMD EPYC).", "TASK bands of the undoped cell with carriers in a uniform background in VASP (175 atoms): 10,469 s on 32 vCPUs (AMD EPYC).", "LAK bands of the doped cell in VASP (175 atoms): 3,920 s on 32 vCPUs (Intel Xeon).", "LAK bands of the undoped cell in VASP (175 atoms): 4,098 s on 32 vCPUs (AMD EPYC).", "LAK bands of the undoped cell with carriers in a uniform background in VASP (175 atoms): 6,181 s on 32 vCPUs (AMD EPYC).", "r²SCAN stress of the doped cell in VASP (175 atoms): 6,892 s on 32 vCPUs (Intel Xeon).", "r²SCAN stress of the undoped cell in VASP (175 atoms): 6,287 s on 32 vCPUs (AMD EPYC)."]}